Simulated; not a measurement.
{"formula": "Cu3AsS4", "space_group": "I-42m", "property": "lattice thermal conductivity", "of": {"temperature_K": 600}, "method": {"name": "the phonons' Boltzmann equation with three-phonon, four-phonon and isotope scattering but none by electrons, and wave-like tunnelling between branches, on forces from r²SCAN", "program": "The DFT code, phono3py 4.13 and FourPhonon 1.3, with our own scripts for the force constants", "known_error": "In our tests near 300 K, some in PBEsol, crystals that were too anharmonic for this method or had imaginary modes came out at 0.3 to 4 times the measured value."}, "notes": ["The crystal is taken as perfectly ordered, and any mixing of its elements on one kind of site, as in a solid solution, would usually lower the conductivity, and greatly if their masses differ widely.", "In r²SCAN the crystal has no gap, or one of under 0.1 eV. Heat that electrons carry, which is most of a good metal's, is left out, and so is their scattering of phonons. In our test, InAs, InSb and black phosphorus, whose calculated gaps are under 0.1 eV, came within 13% of their measured conductivities. Cu, TiC and θ-TaN came within 15% of the lattice's part in published calculations that have that scattering, but W was 4 times as high. Al was about 2 to 3.5 times as high as published even without it. TiN, HfN, TaC and NbC, which were checked for their high values, were 4 to 9 times as high as published lattice parts.", "The supercells' electrons are smeared by 0.2 eV, which weakens any anomaly that comes from the Fermi surface.", "Wavevectors q are in the reciprocal axes of the conventional cell.", "The remaining notes are on the crystal's structure and ground state.", "r²SCAN puts Cu's and Ag's filled d levels too high, so such a compound's gap is typically 0.6 to 1.1 eV too narrow, and can close."], "caution": "Some of these results are doubtful; see the notes after them.", "values": {"conductivity_W_per_m_K": null}, "structure": {"cell": {"a": 5.259, "c": 10.481}, "sites": [["Cu", "2a", 0, 0, 0], ["Cu", "4d", 0, 0.5, 0.25], ["As", "2b", 0, 0, 0.5], ["S", "8i", 0.2531, 0.2531, 0.1258]], "relaxed_in": "r²SCAN", "starting_structure": "a calculated one from the Materials Cloud three-dimensional crystals database, as copied in the data set Massive Atomic Diversity"}, "ground_state": {"method": "r²SCAN", "program": "dft", "energy_above_hull_meV_per_atom": 22, "magnetic_order": "none"}, "notes_on_the_results": {"notes": ["The conductivity isn't settled, since in displacements as large as thermal motion's at 600 K the cubic forces are 34.2% of the harmonic ones, and we trust force constants of the lattice at rest only up to 30%. Its phonons' widths are on average 7.9% of their frequencies. The fitted force constants give no imaginary phonon.", "The solution itself came to 2.33 W/(m K), as a mean over directions. That and the figures below may be far off, and count as no values. In our tests, crystals that were too anharmonic mostly came out at 0.4 to 0.9 times their measured conductivities, but CuI at 4 times. The force constants were fitted to the forces in 140 randomly displaced supercells, without the long-range forces of Born charges, which need a gap.", "By direction, the solution came to 2.42 W/(m K) in the plane of a and b, and 2.14 along c.", "The heat capacity is 2.23 MJ/(m³ K). In displacements as large as classical thermal motion's, the cubic forces are 34% of the harmonic ones. The strongest bonds set that figure, which says little of a loosely held atom. Over all the modes, most of which carry little heat, the phonons' widths are on average 7.9% of their frequencies. Four-phonon collisions make 24% of the scattering of those that carry the heat.", "Half of the heat is carried by phonons below 41 cm⁻¹, and nine tenths below 75, in a spectrum that reaches 347 and whose widest gap runs from 172 to 240. Half is carried by free paths of over 36 nm, in modes that hold 0.49% of the heat capacity. Half is carried by phonons that are faster than 2.5 km/s, and half by those that live longer than 13 ps. These medians follow whichever modes still carry the heat, so more scattering can raise them.", "By frequency, in steps of 20 cm⁻¹ from zero, the shares of the heat are 11, 37, 30, 12, 3, 1 and 2%, with 3% above 140. By branch, counted from the lowest at each wavevector, the first 6 carry 38, 27, 25, 0, 0 and 2%, and the other 18 together 7%.", "These are the 8 modes with the largest shares of the heat on this mesh of 1,210 wavevectors, each with its number of equivalent wavevectors, its frequency, speed and lifetime, and their joint share: branch 3 at q = (1/11, 0, 0), ×4, 29 cm⁻¹, 4.9 km/s, 36 ps, 6.9%; branch 3 at q = (1/11, 0, 1/5), ×8, 46 cm⁻¹, 5.0 km/s, 12 ps, 4.5%; branch 1 at q = (1/11, 0, 1/5), ×8, 18 cm⁻¹, 2.1 km/s, 58 ps, 3.7%; branch 3 at q = (0, 0, 1/5), ×2, 31 cm⁻¹, 4.8 km/s, 34 ps, 3.6%; branch 1 at q = (1/11, 0, 0), ×4, 18 cm⁻¹, 3.1 km/s, 36 ps, 2.8%; branch 3 at q = (1/11, 1/11, 0), ×4, 44 cm⁻¹, 5.1 km/s, 14 ps, 2.6%; branch 2 at q = (1/11, 0, 0), ×4, 19 cm⁻¹, 3.1 km/s, 34 ps, 2.6%; branch 2 at q = (1/11, 0, 1/5), ×8, 27 cm⁻¹, 3.0 km/s, 19 ps, 2.5%. The modes nearest Γ also stand for the longer waves that the mesh misses, so their shares, and those of the lowest frequencies, depend on the mesh. The four-phonon rates are sampled at random, so the lifetime and share of a mode that is scattered mostly that way can be far off.", "It would be 32% higher without four-phonon scattering, the same with one isotope of each element, and the same by relaxation times, which treat every collision as resisting the flow. Tunnelling between modes gives 11% of it, or 0.26 W/(m K), which is left out of the shares of the heat above. Tunnelling isn't calculated again for any figure in grains, with one isotope or without four-phonon scattering. Our own correction for the longest sound waves, which phono3py's mesh samples poorly, gives 14% of the conductivity. In grains of 100 nm, whose walls scatter every phonon, it is 1.65 W/(m K), or 71% as much.", "At 600 K its phonons are strongly damped. Heat then also shifts their frequencies, which is left out, and can change the value by a third or more.", "A separate calculation of its harmonic spectrum, by frozen waves, found no imaginary mode at its own wavevectors."]}, "run_times": {"this_property": ["Drawing of randomly displaced supercells: 1 s on 4 vCPUs (AMD EPYC).", "r²SCAN single point, 144 runs: from 8 s (24 atoms, 48 k-points) to 53 s (40 atoms, 72 k-points) on 16 vCPUs, summing to 51 min.", "phono3py and FourPhonon, phonon Boltzmann transport with three-phonon scattering and randomly sampled four-phonon processes, after a fit of force constants to given forces (8 atoms, 1,210 three-phonon q-points): 3.2 min on 16 vCPUs (AMD EPYC).", "Together these used 14 vCPU-hours."]}}